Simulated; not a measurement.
{"formula": "InAl3As4", "space_group": "P-43m", "property": "a dopant's or impurity's charge states, levels and formation energy", "of": {"defect": "Se on As's site"}, "series": ["Guests on As's site in InAl3As4 (P-43m)", "Se on As's site in different crystals"], "results": {"r²SCAN": {"method": {"name": "r²SCAN supercell at one k-point, searched from several starting structures in PBEsol, corrected for its size, and set against HSE06's band edges, with the energies of the states that are stable or nearly so from a larger supercell of 96 atoms", "program": "VASP 6.6.1 for the supercells and the alignment of the band edges, and our DFT code for the host's permittivities, gap in HSE06 and competing phases, with our own scripts for the search, the relaxations and the size correction", "known_error": "As it's run here, 16 levels of single donors were 0.12 eV from measured ones on average, or 39% of their mean depth. It gave no value for 4 more, which may be the harder ones. The tests of the method as it's run here weren't blind: the calculation, and our rules for which values count, were refined after results on those cases had been seen, though nothing was fitted to them. With earlier builds and no larger supercell, a blind test missed our pass mark on 20 donors, whose depths were 0.15 eV from measured ones on average (75% of the mean depth). Formation energies were checked only for 8 interstitial 3d metals in Si, and were 0.43 eV (16%) from measured ones on average, and mostly too low.", "formation_energies": "They are VASP's, all lowered by 0.01 eV, which is our DFT code's difference from it on single points at a charge of +1, each with its own elements. That is because VASP's PAW files here are lighter."}, "values": {"host_band_gap_in_HSE06_eV": 2.15, "stable_charges": [1, 0], "transition_levels": [{"charges": "+1/0", "rests_on": "a hydrogen-like model with r²SCAN's band mass", "above_valence_band_eV": 2.1, "below_conduction_band_eV": 0.05, "kind": "shallow donor"}], "formation_energy_with_fermi_level_at_valence_band_top_eV": {"+1": -0.67, "0": 1.43, "-1": 3.67}, "formation_energy_with_fermi_level_in_mid_gap_eV": 0.41, "growth_for_these_energies": {"favours_the_defect": "most", "chemical_potentials_from_elements_at_0_K_eV": {"Se": -1.18, "As": -0.5}, "in_equilibrium_with": ["the phases into which the crystal would decompose, in its place", "solid InAs from the Materials Project", "solid AlAs from the Materials Project", "solid InAlSe₂ from OQMD"]}}, "bader_charges": {"method": "Bader's partition of r²SCAN's density in our DFT code, on VASP's structures and spins, in units of e. They are usually much smaller than formal charges.", "by_the_cell's_charge": {"+1": {"guest": -1.42, "atom_that_it_replaces": -1.78, "nearest_neighbours": [{"element": "In", "count": 1, "mean_charge": 0.88, "in_the_perfect_crystal": 0.83}, {"element": "Al", "count": 3, "mean_charge": 2.11, "in_the_perfect_crystal": 2.09}]}}}, "second_code": {"method": "Our DFT code repeated the stable states in r²SCAN as single points on VASP's structures and spins, with its own PAW files and its own energies of the elements. It then searched each for a lower electronic state, with the spin free and the atoms held. The structures, the band edges, any change in a larger supercell and any hydrogen-like estimate are taken from the first calculation, so those aren't checked.", "formation_energy_from_the_elements_in_mid_gap": {"VASP_eV": -0.26, "dft_eV": -0.27, "difference_as_percent": -4.2}, "search_by_charge": {"+1": "It found no state more than 0.05 eV lower."}}}, "HSE06": {"method": {"name": "HSE06 supercell at one k-point, with the atoms relaxed from where r²SCAN left them after a search in PBEsol, and corrected for its size, with r²SCAN's changes of energy in a larger supercell of 96 atoms", "program": "Our DFT code, after the semilocal runs in VASP 6.6.1, with our own scripts for the search, the relaxations and the size correction", "known_error": "As it's run here, 19 levels of single donors were 0.10 eV from measured ones on average, or 32% of their mean depth. It gave no value for 1 more, which may be the harder ones. The tests of the method as it's run here weren't blind: the calculation, and our rules for which values count, were refined after results on those cases had been seen, though nothing was fitted to them. With an earlier build of VASP, no larger supercell and the atoms held, a blind test missed our pass mark on 20 donors, whose depths were 0.13 eV from measured ones on average (59% of the mean depth)."}, "values": {"host_band_gap_eV": 2.15, "stable_charges": [1, 0], "transition_levels": [{"charges": "+1/0", "rests_on": "a hydrogen-like model with r²SCAN's band mass", "above_valence_band_eV": 2.1, "below_conduction_band_eV": 0.06, "kind": "shallow donor"}]}}, "DD-RSH-CAM": {"method": {"name": "DD-RSH-CAM supercell at one k-point, with the atoms relaxed from where r²SCAN left them after a search in PBEsol, and corrected for its size, with r²SCAN's changes of energy in a larger supercell of 96 atoms", "program": "Our DFT code, after the semilocal runs in VASP 6.6.1, with our own scripts for the search, the relaxations and the size correction", "known_error": "As it's run here, 20 levels of single donors were 0.15 eV from measured ones on average, or 50% of their mean depth, and mostly too deep. The tests of the method as it's run here weren't blind: the calculation, and our rules for which values count, were refined after results on those cases had been seen, though nothing was fitted to them. With an earlier build of VASP, no larger supercell and the atoms held, a blind test missed our pass mark on 17 donors, whose depths were 0.19 eV from measured ones on average (79% of the mean depth)."}, "values": {"host_band_gap_eV": 2.26, "stable_charges": [1, 0], "transition_levels": [{"charges": "+1/0", "rests_on": "a hydrogen-like model with r²SCAN's band mass", "above_valence_band_eV": 2.2, "below_conduction_band_eV": 0.06, "kind": "shallow donor"}]}}}, "agreement": "The functionals r²SCAN, HSE06 and DD-RSH-CAM agree that this defect can turn positive (a donor level), and that it is stable at a charge of +1 and 0. A level counts here however deep it is, and needn't dope the crystal. The one level that can be compared is (+1/0): r²SCAN, HSE06 and DD-RSH-CAM make it shallow by the same hydrogen-like model, and differ by 1% of the gap. These results aren't independent: the hybrids start from r²SCAN's structures and spins, or from each other's, and try no other charge, and r²SCAN takes HSE06's band edges.", "formation_energy_from_the_elements_in_mid_gap": {"about": "The guest comes from its element at 0 K, and any atom that it replaces returns to its own, so no compound limits their chemical potentials. The Fermi level is in the middle of HSE06's gap, and each method has its own lowest charge there. The elements have r²SCAN's structures and magnetic orders in each method, but for weak moments and moves worth under 0.05 eV, and any change that r²SCAN found in a larger supercell is added in each. Unless it's noted otherwise, the r²SCAN and rev-vdW-DF2 values are VASP's, shifted by our DFT code's difference from it on single points in r²SCAN. The HSE06 value comes from the same code and supercells as its levels, with no dispersion forces. The rev-vdW-DF2 value comes from single points in VASP on r²SCAN's structures and spins, at each charge within 0.5 eV of the lowest in r²SCAN. HSE06's and rev-vdW-DF2's formation energies haven't been checked against measurements.", "r²SCAN": {"program": "VASP, shifted towards our DFT code", "charge": 1, "energy_eV": -0.27}, "HSE06": {"program": "our DFT code", "charge": 1, "energy_eV": -0.28, "by_charge_with_fermi_level_at_valence_band_top_eV": {"+1": -1.35}}, "rev-vdW-DF2": {"program": "VASP, shifted towards our DFT code", "charge": 1, "energy_eV": -0.23}, "agreement": {"on_the_sign": "they agree", "spread_eV": 0.05, "spread_as_percent_of_the_mean_size": 19}}, "explaining_quantities": {"about": "These are for the first supercell, and the charges that came out stable, except those whose energy is only an estimate. Each functional relaxes from the last one's structure, and stops once it's predicted to gain under 8 meV more (16 in r²SCAN, after its first step), so distances may be a few hundredths of an Å off its own minimum, or still the last one's. One k-point can split bonds that should be equal, by as much as 6% for a soft centre in a narrow gap, and so a splitting of that size doesn't show a real distortion. A guest's move off its site may be false too. Orbitals are Kohn–Sham ones at the supercell's one k-point, which misses the band edges, and count from that functional's own valence-band top with no correction for the cell's charge, so they aren't transition levels. The nearest atoms needn't all be bonded.", "host_band_edges_on_r²SCAN's_structure_with_the_mean_potentials_aligned": {"r²SCAN": {"valence_band_top_eV": 0.0, "conduction_band_bottom_eV": 1.87}, "HSE06": {"valence_band_top_eV": -0.21, "conduction_band_bottom_eV": 1.94}}, "host_static_permittivity_in_r²SCAN_principal_values": [11.2, 11.2, 11.2], "r²SCAN": {"moments_and_shares": "within VASP's atomic spheres", "nearest_atoms_of_the_replaced_atom_Å": {"Al": [2.47, 2.47, 2.47], "In": [2.61]}, "by_charge": {"+1": {"no_atom_moved_in_this_functional": true, "nearest_atoms_Å": {"Al": [2.55, 2.55, 2.55], "In": [2.73]}, "guest_off_its_site_Å": 0.02, "largest_move_of_a_host_atom_Å": 0.15, "the_cell's_moment_μB": 0, "highest_filled_orbital": {"eV": -0.52, "percent_on_the_guest": 1}, "lowest_empty_orbital": {"eV": 2.15, "percent_on_the_guest": 5}}}}, "HSE06": {"moments_and_shares": "Hirshfeld's and Voronoi's, in our DFT code", "nearest_atoms_of_the_replaced_atom_Å": {"Al": [2.47, 2.47, 2.47], "In": [2.6]}, "by_charge": {"+1": {"no_atom_moved_in_this_functional": true, "nearest_atoms_Å": {"Al": [2.55, 2.55, 2.55], "In": [2.73]}, "guest_off_its_site_Å": 0.02, "largest_move_of_a_host_atom_Å": 0.15, "the_cell's_moment_μB": 0, "highest_filled_orbital": {"eV": -0.57, "percent_on_the_guest": 0}, "lowest_empty_orbital": {"eV": 2.45, "percent_on_the_guest": 3}}}}, "DD-RSH-CAM": {"moments_and_shares": "Hirshfeld's and Voronoi's, in our DFT code", "nearest_atoms_of_the_replaced_atom_Å": {"Al": [2.47, 2.47, 2.47], "In": [2.61]}, "by_charge": {"+1": {"no_atom_moved_in_this_functional": true, "nearest_atoms_Å": {"Al": [2.55, 2.55, 2.55], "In": [2.73]}, "guest_off_its_site_Å": 0.02, "largest_move_of_a_host_atom_Å": 0.15, "the_cell's_moment_μB": 0, "highest_filled_orbital": {"eV": -0.57, "percent_on_the_guest": 0}, "lowest_empty_orbital": {"eV": 2.54, "percent_on_the_guest": 3}}}}}, "structure": {"host": {"relaxed_in": "r²SCAN", "relaxed_by": "our DFT code", "cell": {"a": 5.781}, "sites": [["In", "1a", 0, 0, 0], ["Al", "3c", 0, 0.5, 0.5], ["As", "4e", 0.2605, 0.2605, 0.2605]], "starting_structure": "an ordered model of a disordered alloy, made by putting other elements into a structure from the Materials Project or the Crystallography Open Database and relaxing it with the learned potential PET-OMat"}, "defect_in_r²SCAN": {"supercell_vectors_Å": [[-5.781, -5.781, 5.781], [-5.781, 5.781, 5.781], [-5.781, 0.0, -11.561]], "the_16_nearest_atoms_from_the_guest_by_charge_Å": {"+1": [["Al", 1.45, 1.44, -1.53], ["Al", -1.54, 1.43, 1.44], ["Al", 1.45, -1.53, 1.44], ["In", -1.58, -1.58, -1.58], ["As", 0.04, 2.76, 2.77], ["As", 2.78, 2.77, 0.03], ["As", 2.78, 0.02, 2.78], ["As", 0.0, 2.78, -2.99], ["As", -2.99, 2.78, 0.0], ["As", 0.01, -3.0, 2.78], ["As", 2.79, -0.01, -3.0], ["As", 2.79, -3.0, 0.0], ["As", -3.0, -0.01, 2.79], ["As", -3.01, 0.03, -3.0], ["As", 0.04, -3.01, -3.01], ["As", -3.01, -3.01, 0.04]]}}}, "notes": {"on all the methods": ["Charges from +1 to −1 were calculated, in a supercell of 48 atoms whose images lie 10.0 Å apart. There, at one mean-value k-point, away from Γ, VASP relaxed 30 defect structures with PBEsol, and then, with r²SCAN, the best at each charge that the defect held. A relaxation stops, often at its first step in the second functional, once it is predicted to gain under 4 meV more in the first or 8 meV in the second (16 after its first step), and that gain is counted. One that runs out of steps may have up to 50 meV left. The size correction (after Kumagai and Oba) uses a static permittivity of 11.2. Of the structures in PBEsol, 16 began from random distortions, at charges of +1 and −1, and eight of these came to no usable end. Where PBEsol left other forms near the best there, the lowest few were relaxed in r²SCAN too. Last, one in PBEsol began from the best structure of a nearby charge. That stage found no clearly lower state that is counted.", "Only the nearest neighbours are listed, so longer bonds may be left out.", "Every value leaves out spin–orbit coupling, which in r²SCAN narrows the host's gap by 0.10 eV (5%).", "The host was relaxed with its symmetry kept. On a coarser k-mesh that both codes took, VASP's gap with the supercell's PAW files differs from our DFT code's in HSE06 by +0.001 eV (+0.0%), and in DD-RSH-CAM by +0.015 eV (+0.7%).", "DD-RSH-CAM's share of exact exchange comes from the electronic permittivity in r²SCAN, and wasn't made self-consistent. Fitted to the screening in the random-phase approximation on r²SCAN's bands, its inverse range is 1.19 Å⁻¹.", "The search can still miss a lower structure. In 91 settled defects of a random sample, twelve further random starting structures at each charge that they held lowered the least energy at some Fermi level by over 0.1 eV in 11, in r²SCAN's first supercell. The median of those falls was 0.4 eV (17% of the gap), and the largest 1.9 eV. Counting unstable charges too, 27 of 424 states fell by over 0.1 eV. This record's values include no such further random structures.", "To scale any error here, 0.1 eV is 4.6% of this crystal's gap in HSE06. The tests and other runs of ours that the methods' notes cite mostly used earlier builds of the programs."], "on r²SCAN": ["Aligned by the mean electrostatic potential, HSE06's valence-band top lies 0.21 eV below r²SCAN's, and its conduction-band bottom 0.07 eV above r²SCAN's, whose gap is 1.87 eV with the supercell's settings. Unless it is said below, a deep level stays put while those edges move, so its depth changes by that edge's shift.", "With r²SCAN, VASP also relaxed the states that are stable or nearly so in a larger supercell, of 96 atoms whose images lie 14.2 Å apart, and corrected them likewise. That changed their energies by 0.00 eV at +1 and −0.04 eV at −1. The results include those changes, while the structures are the first cell's. Any other charge takes the change of the nearest one that was repeated. Counting from the valence-band top, the first cell alone gave (+1/0) shallow, about 0.055 eV from the conduction-band bottom by a hydrogen-like model.", "The level (+1/0) is shallow: no deeper state of its electron was found by a search that began in PBEsol, and a hydrogen-like model with a calculated band mass of 0.51 free-electron masses binds it by roughly 0.055 eV. No negative state was found to be stable in the gap (though the crossing (+1/−1) lies only 0.02 eV inside the conduction band).", "At a charge of +1, it has 3 Al at 2.55 Å and 1 In at 2.73 Å, where As had 3 Al at 2.47 Å and 1 In at 2.61 Å.", "At a charge of −1 it or the atoms near it can rearrange, but the best such structure that was found misses being stable by 0.09 eV where it comes nearest: it has 3 Al at 2.50 Å, where As had 3 Al at 2.47 Å and 1 In at 2.61 Å (of which 1 In is now 3.81 Å away), and one In atom has moved 1.3 Å away from the defect's site.", "These energies put the crystal 11 meV per atom above its competing phases of other formulas, which is within the functional's error, so it is taken as level with them, which narrows the chemical potentials' range or fixes them.", "With the Fermi level less than 0.67 eV above the valence-band top its energy is below zero, so it would form until it had pushed the Fermi level back.", "The chemical potentials rest on energies at 0 K in r²SCAN, by our DFT code, of the elements, the host and any competing phases, each relaxed within its symmetry and searched for lower magnetic states in small cells. Those phases were picked from lists of known and predicted crystals by earlier calculations and learned potentials' estimates, so one may have been missed. Unmeasured cells that seem to be only the host with a little of the guest weren't counted.", "The formation energy depends only on the difference between the two chemical potentials, and other pairs may give the same.", "The potentials depend on a compound of which our lists have no measured structure. If it isn't really so stable, the defect would usually cost less."], "on HSE06": ["Our DFT code then relaxed the perfect cell and three of the defect's structures in HSE06, on the same lattice. The perfect cell's atoms moved by up to 0.01 Å, which gained 0.00 eV, and the defect's structures were given the same moves beforehand. The valence-band top and the gap of 2.15 eV are HSE06's by our DFT code for the crystal's own cell, whose atoms were relaxed likewise, but on a k-mesh and with its symmetry kept. That hardly changed the gap.", "At each structure's end our DFT code searched for a lower electronic state, with the net spin free. The atoms were held in that search, so it can miss a state that is lower only once they have moved. For the states that count it found none more than 0.03 eV lower.", "With r²SCAN, VASP also relaxed the states that are stable or nearly so in a larger supercell, of 96 atoms whose images lie 14.2 Å apart, and corrected them likewise. That changed their energies by 0.00 eV at +1 and −0.04 eV at −1. HSE06 wasn't run in that cell, and its energies at those charges are given the same changes. Any other charge takes the change of the nearest one that was repeated.", "As the Fermi level rises through the gap, the defect's charge goes from +1 to 0. (+1/0) is shallow: no deeper state of its electron was found, and a hydrogen-like model with a calculated band mass of 0.51 free-electron masses binds it by roughly 0.055 eV. No negative state was found to be stable in the gap (though the crossing (+1/−1) lies only 0.02 eV inside the conduction band).", "Counting from the valence-band top, the study from r²SCAN's energies, in the same gap, has (+1/0) shallow, about 0.055 eV from the conduction-band bottom by a hydrogen-like model.", "At a charge of +1, it has 3 Al at 2.55 Å and 1 In at 2.73 Å, where As had 3 Al at 2.47 Å and 1 In at 2.60 Å.", "At a charge of −1 it can rearrange, but the best such structure that was found misses being stable by 0.09 eV where it comes nearest: it has 3 Al at 2.50 Å, where As had 3 Al at 2.47 Å and 1 In at 2.60 Å (of which 1 In is now 3.76 Å away), and one In atom has moved 1.3 Å away from the defect's site.", "In HSE06 some of the charge is in a band at a charge of 0, so that state is left out.", "The defect's own relaxation in HSE06 gained 0.00 eV at +1 and 0.01 eV at −1.", "These further numbers aren't settled. A state at a charge of 0 isn't counted, since some of the charge is in a band. If it is counted, then by HSE06's own states, at +1, 0 and −1, (+1/0) lies 0.02 eV inside the conduction band. The energy of so spread an electron depends on the cell. At its one k-point, the perfect crystal's lowest empty level lies 0.40 eV above the conduction-band bottom, and the electron gains up to 0.11 eV by exchange with itself.", "A shallow level's depth isn't the hybrid's own, since the model takes the mass and permittivity that the study in r²SCAN used."], "on DD-RSH-CAM": ["Our DFT code then relaxed the perfect cell and three of the defect's structures in DD-RSH-CAM, on the same lattice. The perfect cell's atoms hardly moved. The valence-band top and the gap of 2.26 eV are DD-RSH-CAM's by our DFT code for the crystal's own cell, whose atoms were relaxed likewise, but on a k-mesh and with its symmetry kept. That hardly changed the gap. DD-RSH-CAM's share of exact exchange falls from 100% at short range to 11% at long range, which is the inverse of the crystal's electronic permittivity, and is half way between at 0.4 Å.", "At each structure's end our DFT code searched for a lower electronic state, with the net spin free. The atoms were held in that search, so it can miss a state that is lower only once they have moved. For the states that count it found none more than 0.03 eV lower.", "With r²SCAN, VASP also relaxed the states that are stable or nearly so in a larger supercell, of 96 atoms whose images lie 14.2 Å apart, and corrected them likewise. That changed their energies by 0.00 eV at +1 and −0.04 eV at −1. DD-RSH-CAM wasn't run in that cell, and its energies at those charges are given the same changes. Any other charge takes the change of the nearest one that was repeated.", "As the Fermi level rises through the gap, the defect's charge goes from +1 to 0. (+1/0) is shallow: no deeper state of its electron was found, and a hydrogen-like model with a calculated band mass of 0.51 free-electron masses binds it by roughly 0.055 eV. No negative state was found to be stable in the gap (though −1 misses by under 0.01 eV).", "Counting from the valence-band top, the study from r²SCAN's energies, in HSE06's gap of 2.2 eV, has (+1/0) shallow, about 0.055 eV from the conduction-band bottom by a hydrogen-like model.", "At a charge of +1, it has 3 Al at 2.55 Å and 1 In at 2.73 Å, where As had 3 Al at 2.47 Å and 1 In at 2.61 Å.", "At a charge of −1 it can rearrange, but the best such structure that was found misses being stable by 0.00 eV where it comes nearest: it has 3 Al at 2.49 Å, where As had 3 Al at 2.47 Å and 1 In at 2.61 Å (of which 1 In is now 3.72 Å away), and one In atom has moved 1.3 Å away from the defect's site.", "In DD-RSH-CAM some of the charge is in a band at a charge of 0, so that state is left out.", "The defect's own relaxation in DD-RSH-CAM gained 0.00 eV at +1 and 0.02 eV at −1.", "These further numbers aren't settled. A state at a charge of 0 isn't counted, since some of the charge is in a band. If it is counted, then by DD-RSH-CAM's own states, at +1, 0 and −1, (+1/0) lies 0.08 eV below the conduction-band bottom. The energy of so spread an electron depends on the cell. At its one k-point, the perfect crystal's lowest empty level lies 0.38 eV above the conduction-band bottom, and the electron gains up to 0.20 eV by exchange with itself.", "A shallow level's depth isn't the hybrid's own, since the model takes the mass and permittivity that the study in r²SCAN used."]}, "run_times": ["HSE06 single point, with a search for lower states, in our DFT code (48 atoms): 124 s on 8 vCPUs (AMD EPYC).", "HSE06 relaxation, with a search for lower states, in our DFT code, 4 runs (48 atoms): 80 to 584 s each on 8 vCPUs (AMD EPYC, Intel Xeon).", "HSE06 band edges of the host in our DFT code, 2 runs (8 atoms): 7 to 12 s each on 16 vCPUs (AMD EPYC).", "HSE06 relaxation of the host's own cell in our DFT code (8 atoms): 13 s on 8 vCPUs (AMD EPYC).", "DD-RSH-CAM single point, with a search for lower states, in our DFT code (48 atoms): 121 s on 8 vCPUs (AMD EPYC).", "DD-RSH-CAM relaxation, with a search for lower states, in our DFT code, 4 runs (48 atoms): 56 to 615 s each on 8 vCPUs (AMD EPYC, Intel Xeon).", "DD-RSH-CAM band edges of the host in our DFT code, 2 runs (8 atoms): 8 to 15 s each on 16 vCPUs (AMD EPYC).", "DD-RSH-CAM relaxation of the host's own cell in our DFT code (8 atoms): 19 s on 8 vCPUs (AMD EPYC).", "HSE06 single point of a reference in our DFT code, 2 runs (2 to 3 atoms): 17 to 28 s each on 8 vCPUs (AMD EPYC).", "r²SCAN single point, with a search for lower states, in our DFT code, 2 runs (48 atoms): 49 to 51 s each on 8 vCPUs (AMD EPYC, Intel Xeon).", "r²SCAN single point of a reference in our DFT code, 2 runs (2 to 3 atoms): 3 to 5 s each on 8 vCPUs (AMD EPYC)."]}